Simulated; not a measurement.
{"what": "The least recoil energy that knocks ZnF off a surface, as in sputtering and in the ion step of plasma atomic layer etching", "surface": "bare amorphous InGaZnO₄, then modified (O replaced by 2 F: 4 in the cell, or 3.4 per nm²)", "kick": "It's given to the group ZnF, led by its Zn, with ligands that it shared with its neighbours, along the outward normal. All its atoms get the same velocity, whereas a real collision usually hits one. Of a recoil of the Zn alone, only 77% would be the motion of the group as a whole, so its threshold could be quite different.", "series": "Other records change the material, its ending, the modifier, its coverage, the kicked atoms or the angle.", "method": "Born–Oppenheimer molecular dynamics in plane-wave PAW DFT, with r²SCAN in VASP, a cutoff of 400 eV and no dipole correction. It has Γ alone, Gaussian smearing of 0.08 eV, whose free energy it follows, and the PAW files F, Ga_d, H, In_d, O and Zn.", "search": "The kicked atoms are given one common velocity, and the rest start still, at 0 K. Velocity Verlet moves them on VASP's forces, with no thermostat and a time step that keeps each move under about 0.1 Å. As bonds stretch, the electrons are solved again from spin-polarised starts, and a lower state is taken. A trial near the threshold then goes back to about where that state became the lower. The energy that it still gains is added to the outward motion of the kicked atoms and their ligands. A trial ends once the leading atom has turned back, or has come clear, with whatever it carries, by 2.5 Å more than the covalent radii's sum and at least 4 Å, or by 0.8 Å less once it's over the whole slab and pulled by under 0.2 eV/Å. One that does neither in 1.6 ps or 700 steps, or that nears the slab's next image, counts as not leaving. One that is clear counts as leaving if it has energy to spare. That is its kinetic energy along the normal, less the binding that remains and the numerical drift of the total energy, of which a hot molecule, or one with atoms that weren't kicked, is charged only its rise's share. The binding comes from the slab and the fragment calculated apart, each neutral and as it stands. Kicks are tried until one that takes it off and one that doesn't lie within 6%. That assumes that a stronger kick never does less, which can fail where the atom runs into others or can take them with it. Where that seemed likely, a weaker kick was tried too.", "limits": "This is one site and one direction, and counts only the first flight. What leaves is taken to be neutral, and the electrons stay in their lowest state that was found. Their total spin is free to change, which a real flight may be too quick for, and would then cost more. There are no vibrations, which would spread the threshold, and no spin–orbit coupling, which would lower it for a heavy open-shell atom. It isn't the ion energy at which sputtering begins, since an ion passes on only part of its energy, and that has to be turned outwards.", "check_against_measurements": "Three thresholds in r²SCAN were checked against electron-beam damage. A threshold's largest part is the energy to free an atom, which was checked by 24 elements' cohesive energies, without zero-point or spin–orbit terms. In r²SCAN those are a mean of 0.36 eV (6%) off, and the differences between elements 0.51 eV (25%), of which 94% have the right sign. The three thresholds meet the marks that were set beforehand, and those differences miss theirs, of 20%. Neither check has a surface of this sort, so it's unchecked.", "slab": "Ga₁₂In₁₂Zn₁₂F₈H₆O₄₇, over 116 Å². The slab was cut from a glass that the learned potential PET-MAD-S 1.6 quenched from the melt, and that r²SCAN+rVV10 relaxed to zero stress. Its lower part is held, and carries three split water molecules. That potential placed the water, and annealed the slab, and r²SCAN+rVV10 then chose among several forms. Of the surface before its modification: This is one patch of 1.2 nm² of one glass, whose sites differ from each other and from other patches'. The modified layer is the lowest, in r²SCAN+rVV10 in our DFT code, of those that learned potentials proposed after 7,476 trial structures. A plasma leaves a layer that is less ordered, and often thicker. Its lattice is r²SCAN+rVV10's, from our DFT code. Its free atoms were relaxed in r²SCAN in VASP, to a largest force of 0.03 eV/Å.", "threshold_in_r²SCAN": {"eV": 7.29, "between_eV": [7.19, 7.585], "found": "where the spare energy vanishes, by interpolation", "the_Zn_leaves_just_above_it_as": "ZnF₂"}, "the_kicked_atoms": {"about": "In r²SCAN, before the kick. Bonds are judged by distance, up to 1.25 times the covalent radii's sum, but none is counted between a compound's cations, and only one for an H on a non-metal. Bader's charges scatter by about 0.1 e between like atoms.", "kicked_mass_Da": 84.4, "depth_of_the_Zn_under_the_highest_atom_Å": 1.2, "bonds_to_the_rest_Å": {"Zn–O": [1.97, 2.0], "Zn–F": [2.0, 2.14], "F–Ga": [1.88]}, "bonds_within_the_group_Å": {"Zn–F": [1.97]}, "in_the_way": "Going straight, a kicked Zn would pass 1.60 Å from F 92. They're 2.00 Å apart at rest, and their covalent radii sum to 1.79. That atom is carried off too.", "Bader_charges_e": {"the_kicked_Zn": 1.42, "the_whole_group": 0.7, "mean_of_the_atoms_that_hold_it": {"F": -0.76, "Ga": 2.03, "O": -1.27}}, "the_slab's_gap_on_these_k_points_eV": 1.89}, "frozen_removal_energy": {"about": "The energy to take the kicked atoms far away with every atom frozen, theirs and the slab's, as single points on the r²SCAN structure. The slab and the free atoms are each neutral, and each the lowest that a few starting spins led to. The other methods start from r²SCAN's electronic states, and only rVV10 has long-range dispersion. Nothing relaxes, so it's more than a desorption energy.", "eV": {"r²SCAN": 8.74, "r²SCAN+rVV10": 9.0, "PBEsol": 8.24, "RPBE": 6.6, "HSE06": 8.78}, "the_methods": "agree that it costs energy", "spread_eV": 2.4, "spread_%_of_r²SCAN's": 27.5, "moments_in_r²SCAN_μB": {"free ZnF": 1, "the slab that is left": 1.0}}, "trials_in_r²SCAN": [{"kick_eV": 7.19, "outcome": "ZnF₂ comes clear, but would fall back", "after_fs": 259, "steps_calculated": 95, "highest_rise_of_the_group's_centre_Å": 4.36, "binding_that_remains_eV": 0.19, "spare_eV": -0.11, "drift_of_the_total_energy_%_of_the_kick": 4.3}, {"kick_eV": 7.585, "outcome": "ZnF₂ leaves", "after_fs": 204, "steps_calculated": 78, "highest_rise_of_the_group's_centre_Å": 4.15, "binding_that_remains_eV": 0.27, "spare_eV": 0.29, "drift_of_the_total_energy_%_of_the_kick": 3.2}, {"kick_eV": 12.54, "outcome": "ZnF₂ leaves", "after_fs": 107, "steps_calculated": 53, "highest_rise_of_the_group's_centre_Å": 4.31, "kinetic_energy_along_the_normal_eV": 5.41, "binding_that_remains_eV": 0.07, "spare_eV": 5.16, "drift_of_the_total_energy_%_of_the_kick": 1.6}], "the_slowest_flight_that_left": {"about": "In r²SCAN, after the kick of 7.585 eV. The rise, the kinetic energy and the pull are along the normal, for the centre of mass of the kicked atoms with any ligands that hung on them, less any that have broken away. Their moment is that within the PAW spheres, which hold only part of it.", "columns": ["fs", "rise_Å", "kinetic_energy_eV", "the_cell's_potential_energy_eV", "pull_back_eV_per_Å", "moment_μB"], "rows": [[14.04, 0.56, 6.07, 1.3, 4.03, 0.0], [28.33, 1.05, 4.42, 2.2, 2.61, 0.0], [44.14, 1.52, 3.36, 3.06, 2.1, 0.0], [64.76, 2.04, 2.32, 3.69, 1.75, 0.0], [88.76, 2.56, 1.82, 4.67, 1.11, 0.0], [115.76, 3.05, 1.04, 5.31, 1.63, 0.0], [150.21, 3.51, 0.69, 4.67, -0.07, 0.0], [192.12, 4.01, 0.56, 5.25, -0.29, 0.0]], "hardest_pull_eV_per_Å": 4.03, "at_a_rise_of_Å": 0.56, "as_ZnF₂_comes_clear": {"angle_from_the_normal_deg": 31, "kinetic_energy_of_its_sideways_motion_eV": 0.25, "kinetic_energy_of_its_rotation_and_vibration_eV": 0.44, "kinetic_energy_of_the_slab_eV": 0.68, "largest_move_of_an_atom_of_the_slab_Å": 2.36}}, "tests_of_the_method": {"The frozen removal energy in r²SCAN on a shifted 2×2 mesh": {"eV": 8.75, "difference_eV": 0.01, "difference_%": 0.1}}, "structure": {"about": "In Å, with atoms counted from 0.", "cell": [[10.829, 0.0, 0.0], [0.318, 10.751, 0.0], [0.0, 0.0, 25.2]], "symbols": ["O", "O", "Zn", "Zn", "O", "In", "In", "O", "O", "O", "Zn", "O", "O", "In", "Ga", "Ga", "O", "O", "O", "O", "O", "Zn", "O", "In", "In", "O", "O", "O", "O", "In", "O", "In", "Zn", "O", "Ga", "Zn", "In", "O", "Zn", "O", "O", "H", "H", "O", "H", "H", "O", "H", "H", "In", "O", "O", "O", "O", "Ga", "O", "O", "Zn", "O", "O", "Ga", "O", "O", "O", "Ga", "Ga", "In", "Zn", "Zn", "In", "In", "Ga", "O", "O", "Ga", "O", "O", "Zn", "O", "Zn", "O", "O", "O", "O", "Ga", "Ga", "Ga", "O", "F", "F", "O", "F", "F", "F", "F", "F", "F"], "positions": [[8.868, 9.608, 3.05], [4.489, 2.702, 5.114], [3.717, 7.121, 3.902], [6.086, 3.032, 4.03], [6.423, 4.947, 3.963], [3.377, 4.463, 5.578], [2.622, 1.39, 5.402], [1.716, 3.176, 5.243], [3.888, 10.652, 4.162], [0.259, 7.92, 5.051], [0.766, 6.134, 4.088], [2.601, 5.678, 4.016], [10.501, 5.272, 5.447], [7.698, 0.346, 4.124], [4.83, 9.322, 5.173], [9.493, 8.29, 4.071], [5.386, 7.717, 4.442], [3.435, 8.628, 6.243], [8.09, 4.944, 6.619], [6.345, 10.305, 5.376], [8.415, 7.617, 5.45], [1.709, 9.127, 5.236], [9.246, 10.39, 5.787], [6.727, 6.307, 5.645], [10.23, 7.105, 6.838], [7.258, 2.042, 5.269], [2.184, 5.177, 7.183], [3.678, 0.929, 7.12], [9.913, 2.411, 6.734], [0.573, 3.853, 6.89], [4.987, 5.459, 6.582], [7.68, 9.351, 6.783], [4.381, 7.154, 7.381], [0.994, 0.127, 5.881], [10.218, 0.599, 6.681], [8.079, 2.971, 6.749], [5.629, 1.426, 6.6], [6.286, 7.765, 7.385], [2.419, 8.978, 7.968], [6.467, 2.804, 7.964], [10.09, 6.826, 2.95], [9.985, 6.903, 2.0], [9.552, 5.044, 5.396], [6.706, 1.677, 2.732], [6.159, 1.301, 2.038], [6.772, 5.285, 3.134], [2.513, 8.651, 3.381], [1.832, 8.44, 2.737], [3.297, 10.146, 3.561], [2.289, 5.453, 9.293], [0.53, 8.506, 7.873], [3.258, 7.344, 8.908], [10.428, 5.501, 8.144], [7.437, 5.924, 9.46], [10.287, 9.36, 9.105], [8.72, 8.422, 8.474], [6.528, 0.09, 8.022], [5.416, 4.368, 8.206], [2.476, 10.347, 9.203], [1.476, 2.496, 8.391], [2.754, 1.207, 8.699], [9.965, 0.373, 8.536], [4.184, 4.451, 9.61], [8.95, 3.365, 9.304], [8.706, 4.988, 8.46], [7.059, 7.725, 9.096], [6.434, 1.295, 9.683], [4.06, 7.614, 10.767], [9.026, 0.195, 11.867], [2.093, 3.085, 11.933], [10.701, 2.076, 9.707], [5.013, 4.197, 11.303], [8.097, 7.824, 11.637], [1.38, 1.391, 11.086], [8.321, 3.289, 11.092], [7.539, 10.725, 11.116], [0.941, 4.306, 10.558], [-0.852, 8.186, 12.113], [9.489, 1.97, 11.498], [1.789, 10.209, 11.007], [6.52, 3.011, 10.94], [5.815, 8.397, 10.264], [8.855, 4.906, 11.826], [10.671, 9.604, 10.894], [7.476, 6.113, 11.449], [6.772, 9.163, 11.692], [10.73, 5.299, 11.796], [5.764, 5.786, 11.806], [-0.107, 6.656, 13.098], [13.618, 6.178, 11.294], [3.942, 3.382, 12.494], [4.277, 1.498, 9.79], [9.199, -1.037, 13.316], [-0.215, 6.786, 10.619], [5.756, 9.171, 13.127], [3.001, 8.943, 11.742], [0.583, 4.063, 13.106]], "held_atoms": [0, 1, 2, 3, 4, 5, 6, 7, 8, 9, 10, 11, 12, 13, 14, 15, 16, 17, 18, 19, 20, 21, 22, 23, 24, 25, 26, 27, 28, 29, 30, 31, 32, 33, 34, 35, 36, 37, 38, 39, 40, 41, 42, 43, 44, 45, 46, 47, 48], "kicked_atoms": [77, 88], "direction_of_the_kick": [0, 0, 1], "moves_of_over_0.2_Å_by_the_end_of_the_trial_at_7.585_eV": {"O 53": [0.11, 0.07, 0.19], "In 66": [0.02, -0.19, 0.16], "Zn 68": [0.09, -0.27, -0.32], "O 72": [-0.22, 0.0, 0.69], "O 75": [0.03, -0.09, 0.21], "O 76": [0.15, 0.27, 0.17], "Zn 77": [-0.86, 0.05, 4.06], "Ga 84": [0.16, 0.02, 0.31], "Ga 85": [-0.09, 0.0, 0.3], "Ga 86": [0.14, -0.13, 0.34], "O 87": [0.18, -0.2, 0.21], "F 88": [-2.18, 0.86, 4.47], "F 89": [0.29, 0.0, 0.03], "F 92": [-0.41, 0.11, 2.42], "F 93": [0.4, -0.07, 2.33], "F 94": [-0.16, 0.58, 0.11], "F 96": [-0.02, -0.42, 0.03]}}, "run_times": ["r²SCAN relaxation in VASP (97 atoms): 2,019 s on 16 vCPUs (AMD EPYC).", "single point in VASP (r²SCAN), 7 runs (94 to 97 atoms): 207 to 1,303 s each on 16 vCPUs (AMD EPYC).", "single points of a free atom or molecule in VASP, in several spin states (r²SCAN), 4 runs (2 to 3 atoms): 56 to 72 s each on 16 vCPUs (AMD EPYC, Intel Xeon).", "a leg of a r²SCAN trajectory in VASP, 10 runs (97 atoms): 689 to 4,700 s each on 16 vCPUs (AMD EPYC, Intel Xeon).", "single points in VASP (r²SCAN, r²SCAN+rVV10, PBEsol, RPBE), 2 runs (95 to 97 atoms): 294 to 1,162 s each on 16 vCPUs (AMD EPYC).", "single points of a free atom or molecule in VASP, in several spin states (r²SCAN, r²SCAN+rVV10, PBEsol, RPBE) (2 atoms): 89 s on 16 vCPUs (Intel Xeon).", "r²SCAN single point in VASP, with Bader's charges by critic2 (97 atoms): 267 s on 16 vCPUs (Intel Xeon).", "single points in VASP (r²SCAN, HSE06), 2 runs (95 to 97 atoms): 1,096 to 4,189 s each on 16 vCPUs (AMD EPYC).", "single points of a free atom or molecule in VASP, in several spin states (r²SCAN, HSE06) (2 atoms): 134 s on 16 vCPUs (Intel Xeon)."]}